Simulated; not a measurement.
{"formula": "Y4Ni3Ag", "space_group": "Pmm2", "property": "Bader charges", "method": {"name": "r²SCAN, with Bader's analysis of the density", "program": "our DFT code", "known_error": "In our tests on over 100 crystals, our DFT code's and VASP's mean charges of an element differed by 0.01 e in the median, and by about 0.3 e at most, in perchlorates, where our DFT code's match a calculation with all the electrons."}, "notes": ["Sites are numbered by element in the order of the structure's list, and are given only where an element's atoms differ by 0.05 e or more.", "A Bader charge is not an oxidation state: in a salt it's usually smaller, and in an alloy it also counts how the atoms share the space.", "Our own script averages the atoms' charges, and gives any maximum of the density on a bond between two like atoms of a non-metal or metalloid to those atoms.", "Electrons between the atoms, as in an electride, count as an atom's unless the density has a maximum there."], "structure": {"cell": {"a": 3.757, "b": 4.4, "c": 10.232}, "sites": [["Y", "1a", 0, 0, 0], ["Y", "1b", 0, 0.5, 0.2981], ["Y", "1c", 0.5, 0, 0.508], ["Y", "1d", 0.5, 0.5, 0.7705], ["Ni", "1a", 0, 0, 0.7138], ["Ni", "1b", 0, 0.5, 0.573], ["Ni", "1c", 0.5, 0, 0.2244], ["Ag", "1d", 0.5, 0.5, 0.0714]], "relaxed_in": "r²SCAN", "starting_structure": "a calculated one from the Alexandria database"}, "values": {"mean_charges_e": {"Y": 1.51, "Ni": -1.51, "Ag": -1.5}, "charges_of_unlike_sites_e": {"Y1": 1.54, "Y2": 1.5, "Y3": 1.49, "Y4": 1.51, "Ni1": -1.53, "Ni2": -1.54, "Ni3": -1.47}, "mean_basin_volumes_Å3": {"Y": 17.1, "Ni": 24.2, "Ag": 27.9}}, "ground_state": {"method": "r²SCAN", "program": "our DFT code", "energy_above_hull_meV_per_atom": 35, "magnetic_order": "none"}, "run_times": {"this_property": ["Our DFT code, r²SCAN single point with Bader charges (8 atoms, 528 k-points): 48 s on 4 vCPUs (AMD EPYC)."]}}